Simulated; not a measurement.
{"formula": "V5GaSi2", "space_group": "I4/mcm", "property": "relaxed structure and formation energy", "method": {"name": "r²SCAN", "program": "dft", "known_error": "On magnetic metals in our tests, it missed measured formation enthalpies by 0.08 eV per atom and volumes by 2% on average. Its competing phases and elements may have used any of our builds. Put on one zero, their energies agreed within 0.13 meV per atom in nine of ten, but about one magnetic run in fifty ended in another state."}, "notes": ["The hull is built from a list of measured and predicted phases of these elements, in the same method. Most of those were relaxed by a learned potential and then loosely by DFT, which in a few left the potential's cell as it was.", "In our tests the cohesive energies of 22 transition metals missed by 0.4 eV per atom on average, and a compound carries its elements' errors in proportion.", "The states at the Fermi level are averaged over about 0.1 eV.", "A label such as V1 counts that element's sites, in the structure's order.", "The formation energy is relative to bcc V, α-Ga and diamond Si."], "caution": "Some of these results are doubtful; see the notes after them.", "values": {"formation_energy_eV_per_atom": -0.5, "energy_above_hull_meV_per_atom": 14, "cohesive_energy_eV_per_atom": 4.94, "band_gap_eV": 0.0, "states_at_fermi_level_per_eV_per_atom": 0.76, "unenhanced_sommerfeld_coefficient_mJ_per_K2_per_mol_of_atoms": 1.78, "density_g_per_cm3": 5.94, "volume_Å3_per_atom": 13.3, "magnetic_order": "antiferromagnetic", "kind_of_order_is_decided_in_this_method": true, "net_moment_μB_per_formula_unit": 0.0, "dimensions_of_bonding": 3, "is_polar": false, "nearest_neighbours_Å": {"Ga–Ga": 2.38, "V–V": 2.38, "V–Si": 2.49}, "neighbours": {"V1": "10 V (2 at 2.38 and 8 at 2.89 Å) and 4 Si at 2.50 Å", "V2": "4 Si (1 at 2.49, 1 at 2.52 and 2 at 2.70 Å), 9 V at 2.54 to 3.27 Å and 2 Ga at 2.60 Å", "Si": "10 V at 2.49 to 2.70 Å", "Ga": "2 Ga at 2.38 Å and 8 V at 2.60 Å"}, "shortest_distances_of_other_pairs_Å": {"Si–Si": 3.3, "Si–Ga": 3.73}, "lowest_mixture_of_other_formulas": [{"formula": "V5Si3", "space_group": "I4/mcm", "share_of_atoms": 0.5, "formation_energy_eV_per_atom": -0.622, "structure_is_from": "the Materials Project"}, {"formula": "VGa", "space_group": "P4/mmm", "share_of_atoms": 0.25, "formation_energy_eV_per_atom": -0.301, "structure_is_by_analogy": true}, {"formula": "V3Si", "space_group": "Pm-3n", "share_of_atoms": 0.25, "formation_energy_eV_per_atom": -0.509, "structure_is_from": "the Materials Project"}], "energy_above_that_mixture_meV_per_atom": 14}, "structure": {"cell": {"a": 9.448, "c": 4.766}, "sites": [["V", "4b", 0, 0.5, 0.25], ["V", "16k", 0.0777, 0.2319, 0], ["Si", "8h", 0.1643, 0.6643, 0], ["Ga", "4a", 0, 0, 0.25]], "relaxed_in": "r²SCAN", "before_relaxation": {"source": "a guess, made by putting other elements into a structure that a learned potential had relaxed, and scaling its cell", "space_group": "I4/mcm", "cell": {"a": 9.683, "c": 4.637}, "sites": [["V", "4b", 0, 0.5, 0.25], ["V", "16k", 0.0681, 0.2002, 0], ["Si", "8h", 0.1674, 0.6674, 0], ["Ga", "4a", 0, 0, 0.25]]}}, "notes_on_the_results": {"notes": ["DFT reaches this structure both by itself and after a learned potential has taken the relaxation's first steps. No distortion of lower symmetry was looked for, except any that an order of spins or orbitals brings, so the crystal may be unstable against one.", "Another structure of this formula, one from Alexandria in space group I4/mcm too but with its atoms arranged differently, lies 23 meV per atom above the crystal.", "DFT often gives a metal weak moments that the real one lacks, so this one's may not be real."]}, "run_times": {"relaxation_and_ground_state": ["The learned potential PET-OMat, first guess at the structure, which DFT may not use (16 atoms): 12 s on 4 vCPUs (Intel Xeon).", "r²SCAN single point, 6 runs (16 atoms): from 13 s (160 k-points, light settings) to 52 s (160 k-points, spin-polarised, light settings) on 4 vCPUs (Intel Xeon), summing to 2.8 min.", "r²SCAN single point, 6 runs: from 14 s (32 atoms, 80 k-points, spin-polarised, light settings) to 42 s (16 atoms, 648 k-points, spin-polarised) on 16 vCPUs (Intel Xeon), summing to 2.1 min.", "r²SCAN relaxation, 3 runs (16 atoms, 180 k-points): from 11 s (6 steps) to 25 s (spin-polarised, 5 steps) on 16 vCPUs (Intel Xeon), summing to 48 s.", "r²SCAN relaxation (16 atoms, 81 k-points, 8 steps): 31 s on 4 vCPUs (Intel Xeon).", "r²SCAN single point with band energies (16 atoms, 648 k-points, bands at 166 k-points, spin-polarised): 72 s on 16 vCPUs (Intel Xeon).", "Together these used 79 vCPU-minutes."]}}